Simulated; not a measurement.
{"material": "amorphous SiO₂/largely crystalline HfO₂ with an oxide layer of 75% Ge and 25% Ca", "family": "dipole layers between amorphous silica and largely crystalline hafnia", "design": {"dopant": "Ge", "codopant": "Ca", "share": 25}, "added_cations_1e14_per_cm2": {"Ca": 1.81, "Ge": 5.44}, "method": "Learned potentials made this structure. NEP89 quenched the two films, and PET-MAD relaxed them, and then, with every mass set to 25 u, melted the middle of the stack at 5000 K, held it at 3200 K for 4.5 ps, cooled it to 1400 K in 9 ps and then to 100 K, and relaxed it. r²SCAN at 500 eV (PAW, Γ point, dipole correction) then relaxed it for up to 12 steps, towards 0.12 eV/Å. Atoms tagged 0 stayed where the potentials put them, and those tagged 2 moved as one body. The undoped stacks' and crystalline oxides' values were calculated beforehand in the DFT code, with the same PAW files. A threshold shift is the vacuum step of a blank, which is the same stack with a layer of HfO₂, less this stack's.", "check_against_measurements": "This method missed its check: for six elements, differences between mean shifts were 0.32 V off, where 0.25 was allowed and predicting no change gives 0.44. That supports a large change's direction, and not its size. The other quantities are unchecked. No measured shift was compared for Ca. No measured shift was compared for Ge.", "limits": "There is no silicon channel, gate metal or fixed charge, and the layer was put at the interface by hand. The potentials have no explicit long-range electrostatics. PET-MAD's energies favour large dipoles more than r²SCAN's do, so it probably exaggerates differences between layers. The slab's free faces can set its gap. The melt's height is fixed by an assumed volume for each oxide, which the added thickness mostly repeats.", "note": "This is one small glass. Its step scatters from glass to glass by 0.6 to 1.2 V, depending on the layer, so only the mean of many is a prediction. A state's shares are as the DFT code divides it among the atoms, and another division would give other shares.", "zero_of_the_shifts": "The blank only adds HfO₂ to HfO₂, which should shift nothing, yet its vacuum step lies 0.26 ± 0.05 V from that of the stack with no layer, for an unknown cause. So the zero of these shifts is unsure by about that much, and those from the blank were mostly more negative than the measured ones. This layer's mean shift is negative from the blank and positive from the stack with no layer, so the calculation doesn't show which way it moves a threshold.", "threshold_shift_of_all_cells_V": {"mean": -0.26, "standard_error": 0.087, "cells": 128, "mean_from_the_stack_with_no_layer": 0.005}, "r2SCAN": {"vacuum_step_hafnia_less_silica_eV": -1.158, "slab_gap_eV": 4.124, "highest_filled_state_shares": {"O": 0.94, "Si": 0.04, "Hf": 0.0, "Ge": 0.0, "Ca": 0.02}, "lowest_empty_state_shares": {"O": 0.45, "Si": 0.0, "Hf": 0.45, "Ge": 0.1, "Ca": 0.0}, "threshold_shift_V": -0.392, "largest_force_left_eV_per_angstrom": 0.108, "dopants": {"Ca": {"effective_coordination_number": 3.64, "oxygen_bond_angstrom": 2.252, "share_of_its_oxygens_on_Si": 0.43, "share_of_its_oxygens_on_Hf": 0.57}, "Ge": {"effective_coordination_number": 4.26, "oxygen_bond_angstrom": 1.78, "share_of_its_oxygens_on_Si": 0.33, "share_of_its_oxygens_on_Hf": 0.58}}, "Si_O_Si_bridges": 39, "oxygens_on_one_Si": 18, "O_O_bonds": 0}, "structure_from_the_learned_potentials": {"cell_angstrom": [10.5, 10.5, 29.0], "elements": "O O Si O O O O O O O Si O O O Si Si O O Si Si O O Si Si O O Si O Si Si O Si Si Si Si Si O Si Si O Si O Si O O O O O Si O O O O O O Si O O O O O O O Si O O Si O O O O O Hf O O Hf O O O O O Hf Hf Hf O Hf O O O O Hf O O O Hf O O Hf Hf O O O O O O O Hf O O O Hf Hf Hf O O O O O O O O Hf O O O Hf Hf Hf O Hf O Hf O O Hf O O O O Hf Hf Hf O O O O O O O Ge O Ge O O O Ge Ge Ge Ca O Ge Ca O O O O", "tags": "0101110100101101000010010111110001110000000001010000111101111101111110002112122122111122222122111122112112122111211221212211211212222112112212211111111111111111111111", "positions_angstrom": [[8.918, 8.432, 8.314], [3.357, 1.23, 11.339], [9.775, 1.052, 7.08], [8.045, 10.246, 10.123], [8.465, 0.507, 13.571], [5.686, 0.321, 10.95], [4.837, 8.443, 7.912], [7.13, 9.05, 14.892], [6.283, 1.078, 8.527], [0.777, 1.049, 6.492], [5.477, 7.354, 18.006], [5.702, 6.305, 5.483], [0.429, 9.792, 10.132], [4.897, 6.634, 9.921], [7.134, 6.383, 6.355], [2.732, 9.506, 13.593], [3.78, 4.45, 5.228], [2.109, 9.531, 5.368], [1.842, 8.138, 6.209], [5.511, 2.351, 7.882], [5.473, 5.832, 17.488], [2.535, 3.349, 7.182], [4.111, 5.93, 5.879], [7.93, 3.852, 10.325], [6.579, 3.515, 7.659], [1.899, 0.431, 13.318], [0.631, 0.921, 9.791], [4.392, 4.831, 11.822], [9.246, 0.723, 15.012], [7.187, 10.017, 13.512], [4.159, 5.885, 7.503], [8.142, 3.76, 7.381], [2.794, 3.078, 8.751], [2.024, 1.577, 12.184], [2.776, 4.463, 11.654], [7.888, 7.526, 12.091], [8.94, 2.442, 6.78], [2.239, 0.499, 6.066], [9.228, 8.556, 6.723], [8.087, 7.658, 5.954], [5.133, 6.892, 8.346], [8.111, 5.044, 6.356], [3.501, 2.99, 5.917], [4.367, 2.756, 8.951], [4.866, 2.257, 6.407], [0.634, 1.605, 11.301], [2.849, 6.98, 5.56], [6.443, 4.521, 10.251], [3.508, 9.333, 8.241], [3.264, 0.193, 7.347], [6.653, 6.576, 7.898], [2.259, 8.384, 7.778], [7.172, 8.98, 12.308], [1.961, 5.592, 12.467], [2.381, 3.116, 12.603], [4.158, 10.343, 11.11], [0.204, 7.961, 6.266], [2.485, 4.111, 10.045], [7.543, 2.248, 10.558], [6.633, 6.514, 11.89], [5.299, 4.031, 15.567], [10.129, 2.092, 17.892], [8.663, 4.085, 8.892], [6.915, 0.861, 10.021], [3.542, 9.677, 9.785], [8.863, 4.439, 11.426], [5.592, 5.631, 11.008], [1.848, 1.748, 9.086], [10.052, 2.119, 14.912], [9.102, 10.183, 6.471], [2.8, 1.732, 5.135], [9.939, 0.973, 8.7], [10.279, 8.06, 23.438], [5.039, 2.764, 20.121], [4.24, 3.408, 17.855], [6.779, 2.812, 23.441], [2.103, 2.674, 19.543], [1.532, 4.105, 23.812], [3.279, 1.336, 22.051], [9.832, 7.21, 19.234], [10.277, 9.311, 21.855], [3.279, 2.81, 23.439], [3.324, 4.161, 19.7], [10.408, 9.078, 19.765], [8.723, 7.288, 16.494], [10.361, 3.656, 16.322], [8.529, 1.666, 23.865], [3.279, 6.587, 22.053], [6.78, 6.586, 22.053], [8.527, 9.355, 23.813], [8.529, 5.474, 22.34], [1.748, 8.238, 19.18], [10.28, 6.589, 22.049], [1.528, 1.664, 23.863], [1.676, 6.267, 14.364], [7.179, 2.456, 18.88], [0.188, 4.95, 14.791], [1.674, 1.655, 17.928], [3.279, 8.06, 23.44], [5.029, 1.664, 23.864], [6.642, 6.251, 14.912], [8.51, 10.226, 20.071], [10.278, 1.338, 22.052], [3.151, 5.552, 15.392], [7.872, 4.964, 19.707], [5.03, 6.914, 23.865], [5.319, 10.009, 15.736], [6.778, 9.31, 21.856], [10.278, 4.061, 21.858], [5.165, 8.345, 16.802], [6.626, 9.24, 19.763], [8.477, 0.99, 18.181], [6.78, 8.059, 23.44], [1.72, 5.477, 20.208], [3.609, 9.734, 14.913], [5.025, 4.105, 23.813], [8.526, 4.106, 23.815], [5.162, 5.225, 20.233], [6.779, 1.337, 22.053], [10.361, 5.111, 17.787], [8.531, 6.914, 23.865], [5.029, 0.224, 22.34], [10.017, 9.786, 15.164], [3.483, 0.537, 18.42], [3.279, 4.06, 21.855], [3.228, 9.547, 19.714], [8.546, 6.03, 18.111], [1.528, 0.225, 22.337], [4.717, 8.082, 19.296], [5.029, 5.475, 22.34], [5.028, 9.354, 23.813], [8.528, 0.226, 22.34], [6.779, 4.059, 21.857], [2.974, 5.49, 18.01], [5.209, 1.606, 18.383], [1.527, 9.355, 23.811], [7.018, 7.545, 18.65], [9.826, 9.723, 17.948], [3.279, 9.309, 21.856], [10.279, 2.81, 23.441], [1.264, 6.392, 18.47], [1.528, 5.475, 22.34], [1.528, 6.914, 23.865], [5.09, 10.475, 20.262], [1.828, 8.196, 13.782], [8.973, 7.72, 10.907], [1.015, 7.545, 16.532], [8.734, 7.224, 13.465], [8.181, 4.479, 16.618], [7.914, 7.427, 15.012], [7.396, 3.526, 14.023], [9.304, 9.085, 9.865], [1.596, 10.43, 16.862], [1.707, 3.08, 16.595], [1.417, 10.477, 20.19], [0.444, 9.205, 16.542], [4.136, 4.838, 16.722], [6.968, 4.573, 15.328], [5.359, 2.512, 13.932], [3.787, 9.353, 12.327], [6.462, 3.906, 20.013], [9.572, 3.572, 13.161], [6.6, 10.437, 18.17], [5.856, 0.346, 13.826], [5.197, 1.337, 16.364], [8.186, 0.897, 16.233]]}, "structure_after_r2SCAN": {"cell_angstrom": [10.5, 10.5, 29.0], "elements": "O O Si O O O O O O O Si O O O Si Si O O Si Si O O Si Si O O Si O Si Si O Si Si Si Si Si O Si Si O Si O Si O O O O O Si O O O O O O Si O O O O O O O Si O O Si O O O O O Hf O O Hf O O O O O Hf Hf Hf O Hf O O O O Hf O O O Hf O O Hf Hf O O O O O O O Hf O O O Hf Hf Hf O O O O O O O O Hf O O O Hf Hf Hf O Hf O Hf O O Hf O O O O Hf Hf Hf O O O O O O O Ge O Ge O O O Ge Ge Ge Ca O Ge Ca O O O O", "tags": "0101110100101101000010010111110001110000000001010000111101111101111110002112122122111122222122111122112112122111211221212211211212222112112212211111111111111111111111", "positions_angstrom": [[8.918, 8.432, 8.314], [3.346, 1.251, 11.308], [9.775, 1.052, 7.08], [8.049, 10.256, 10.113], [8.474, 0.566, 13.54], [5.687, 0.325, 10.946], [4.837, 8.443, 7.912], [7.157, 9.129, 14.884], [6.283, 1.078, 8.527], [0.777, 1.049, 6.492], [5.431, 7.469, 17.994], [5.702, 6.305, 5.483], [0.439, 9.806, 10.128], [4.903, 6.664, 9.92], [7.134, 6.383, 6.355], [2.756, 9.594, 13.633], [3.78, 4.45, 5.228], [2.109, 9.531, 5.368], [1.842, 8.138, 6.209], [5.511, 2.351, 7.882], [5.393, 5.942, 17.506], [2.535, 3.349, 7.182], [4.111, 5.93, 5.879], [7.902, 3.867, 10.314], [6.579, 3.515, 7.659], [1.931, 0.517, 13.343], [0.637, 0.932, 9.787], [4.376, 4.896, 11.815], [9.218, 0.812, 14.993], [7.198, 10.073, 13.492], [4.159, 5.885, 7.503], [8.142, 3.76, 7.381], [2.794, 3.078, 8.751], [2.035, 1.624, 12.172], [2.772, 4.508, 11.642], [7.893, 7.552, 12.095], [8.94, 2.442, 6.78], [2.239, 0.499, 6.066], [9.228, 8.556, 6.723], [8.087, 7.658, 5.954], [5.133, 6.892, 8.346], [8.111, 5.044, 6.356], [3.501, 2.99, 5.917], [4.367, 2.756, 8.951], [4.866, 2.257, 6.407], [0.644, 1.624, 11.289], [2.849, 6.98, 5.56], [6.417, 4.536, 10.238], [3.508, 9.333, 8.241], [3.264, 0.193, 7.347], [6.653, 6.576, 7.898], [2.259, 8.384, 7.778], [7.173, 9.005, 12.315], [1.937, 5.629, 12.456], [2.414, 3.157, 12.583], [4.154, 10.365, 11.108], [0.204, 7.961, 6.266], [2.48, 4.133, 10.034], [7.532, 2.263, 10.55], [6.643, 6.538, 11.879], [5.219, 4.17, 15.589], [10.05, 2.187, 17.878], [8.663, 4.085, 8.892], [6.913, 0.868, 10.021], [3.542, 9.676, 9.788], [8.815, 4.483, 11.417], [5.591, 5.66, 11.006], [1.855, 1.748, 9.076], [9.987, 2.229, 14.922], [9.102, 10.183, 6.471], [2.8, 1.732, 5.135], [9.939, 0.973, 8.7], [10.191, 8.167, 23.432], [4.963, 2.87, 20.115], [4.136, 3.514, 17.847], [6.69, 2.92, 23.435], [2.011, 2.79, 19.555], [1.444, 4.213, 23.807], [3.191, 1.444, 22.045], [9.759, 7.323, 19.242], [10.189, 9.419, 21.849], [3.191, 2.918, 23.433], [3.231, 4.271, 19.704], [10.333, 9.192, 19.765], [8.666, 7.384, 16.514], [10.312, 3.769, 16.341], [8.441, 1.774, 23.859], [3.191, 6.695, 22.047], [6.692, 6.694, 22.047], [8.439, 9.463, 23.807], [8.441, 5.582, 22.334], [1.669, 8.343, 19.224], [10.192, 6.697, 22.043], [1.44, 1.772, 23.857], [1.629, 6.349, 14.336], [7.107, 2.57, 18.863], [0.135, 5.053, 14.804], [1.606, 1.757, 17.95], [3.191, 8.168, 23.434], [4.94, 1.772, 23.858], [6.596, 6.342, 14.901], [8.423, 10.36, 20.054], [10.19, 1.446, 22.046], [3.071, 5.654, 15.395], [7.797, 5.076, 19.732], [4.941, 7.022, 23.859], [5.368, 10.123, 15.746], [6.69, 9.418, 21.85], [10.19, 4.169, 21.852], [5.208, 8.427, 16.748], [6.547, 9.372, 19.749], [8.407, 1.088, 18.157], [6.692, 8.167, 23.434], [1.642, 5.583, 20.216], [3.64, 9.852, 14.944], [4.937, 4.213, 23.808], [8.437, 4.214, 23.809], [5.078, 5.337, 20.221], [6.691, 1.445, 22.047], [10.291, 5.21, 17.809], [8.443, 7.022, 23.859], [4.941, 0.332, 22.334], [10.034, 9.903, 15.148], [3.428, 0.676, 18.435], [3.19, 4.168, 21.849], [3.146, 9.674, 19.71], [8.48, 6.134, 18.134], [1.44, 0.333, 22.332], [4.634, 8.236, 19.234], [4.94, 5.583, 22.335], [4.94, 9.462, 23.807], [8.439, 0.333, 22.334], [6.69, 4.167, 21.851], [2.882, 5.606, 18.009], [5.14, 1.747, 18.355], [1.439, 9.463, 23.805], [6.95, 7.65, 18.681], [9.738, 9.816, 17.942], [3.191, 9.417, 21.85], [10.191, 2.918, 23.435], [1.184, 6.508, 18.485], [1.44, 5.583, 22.335], [1.44, 7.022, 23.859], [5.015, 10.577, 20.264], [1.84, 8.29, 13.822], [8.989, 7.752, 10.922], [0.95, 7.64, 16.552], [8.729, 7.253, 13.481], [8.098, 4.582, 16.648], [7.883, 7.495, 15.015], [7.308, 3.586, 14.072], [9.314, 9.102, 9.86], [1.548, 10.503, 16.931], [1.641, 3.177, 16.608], [1.333, 10.605, 20.169], [0.386, 9.302, 16.558], [4.054, 4.964, 16.734], [6.896, 4.669, 15.351], [5.256, 2.541, 14.092], [3.791, 9.412, 12.356], [6.378, 4.017, 20.013], [9.458, 3.695, 13.21], [6.51, 10.551, 18.135], [5.874, 0.409, 13.82], [5.162, 1.477, 16.322], [8.131, 0.947, 16.202]]}, "run_times": ["melt and quench of 2 cells with the learned potential PET-MAD, 64 runs (166 atoms): 2,285 to 4,811 s each on 4 vCPUs (AMD EPYC, Intel Xeon).", "r²SCAN relaxation, 128 runs (166 atoms): 95 to 694 s each on 16 vCPUs (AMD EPYC, Intel Xeon).", "HSE06 single point, 4 runs (166 atoms): 393 to 558 s each on 16 vCPUs (AMD EPYC)."]}